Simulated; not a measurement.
{"formula": "Sc8P3NS4", "space_group": "R-3m", "property": "electric field gradients and quadrupole couplings", "method": {"name": "r²SCAN", "program": "dft", "known_error": "In our tests on 74 crystals, 83 quadrupole couplings of various elements lay typically 10% from the measured ones, and within 25% four times in five, though small ones can be far off."}, "notes": ["The gradients are for atoms at rest. Vzz is the tensor's principal value of largest size. A coupling is the size of eQVzz/h, for the isotope's tabulated quadrupole moment Q (Stone, IAEA, INDC(NDS)-0833, 2021). A site's number counts its element's sites in the structure's order."], "caution": "Some of these results are doubtful; see the notes after them.", "structure": {"cell": {"a": 7.297, "c": 18.067}, "sites": [["Sc", "6c", 0, 0, 0.247], ["Sc", "18h", 0.1551, 0.8449, 0.5748], ["P", "9d", 0.5, 0, 0.5], ["N", "3b", 0, 0, 0.5], ["S", "3a", 0, 0, 0], ["S", "9e", 0.5, 0, 0]], "relaxed_in": "r²SCAN", "starting_structure": "a calculated one from the Alexandria database"}, "values": {"sites": {"Sc1": {"Vzz_1e21_V_per_m2": 0.32, "asymmetry": 0.0, "Vzz_axis": "along c", "isotope": "45Sc", "quadrupole_coupling_size_MHz": 1.7, "highest_NQR_line_MHz": 0.365}, "Sc2": {"Vzz_1e21_V_per_m2": 1.16, "asymmetry": 0.14, "Vzz_axis": "towards a neighbouring N", "isotope": "45Sc", "quadrupole_coupling_size_MHz": 6.19, "highest_NQR_line_MHz": 1.32}, "P": {"Vzz_1e21_V_per_m2": -0.29, "asymmetry": 0.83}, "N": {"Vzz_1e21_V_per_m2": 0.4, "asymmetry": 0.0, "isotope": "14N", "quadrupole_coupling_size_MHz": 0.196, "highest_NQR_line_MHz": 0.147}, "S1": {"Vzz_1e21_V_per_m2": -0.14, "asymmetry": 0.0, "isotope": "33S", "quadrupole_coupling_size_MHz": 0.237, "highest_NQR_line_MHz": 0.118}, "S2": {"Vzz_1e21_V_per_m2": 1.57, "asymmetry": 0.57, "isotope": "33S", "quadrupole_coupling_size_MHz": 2.64, "highest_NQR_line_MHz": 1.39}}}, "ground_state": {"method": "r²SCAN", "program": "dft", "energy_above_hull_meV_per_atom": 70, "magnetic_order": "none"}, "notes_on_the_results": {"notes": ["At P, N, S1 and S2, a coarser mesh of k-points may change the gradient by up to a quarter, or by 0.04 × 10²¹ V/m² where it is small.", "Where the asymmetry is near 1, Vzz's sign and axis say little."]}, "run_times": {"this_property": ["r²SCAN single point with electric field gradients, 2 runs (16 atoms): 9 s (9×9×9 k-mesh) and 13 s (7×7×7 k-mesh) on 16 vCPUs (AMD EPYC)."]}}